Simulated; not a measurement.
{"formula": "MgAu3Al2", "space_group": "P4/mmm", "property": "optical response and colour of a metal", "method": {"name": "r²SCAN", "program": "dft", "known_error": "In our tests on 21 metals, its reflectance near 633 nm missed the measured one by 4 percentage points in the median, but by 19 to 28 in copper, TiN and AuAl₂, and in an earlier test by 38 in VN."}, "notes": ["The spectrum is that of independent particles, without local fields or spin–orbit coupling. The free electrons' damping isn't calculated, but taken as 0.1 eV. The transitions between bands are smeared by 0.1 eV, and their lifetimes, which would smooth peaks and dips, are left out.", "A reflectance is a flat surface's at normal incidence, and the colour is that of its mirror reflection in daylight. They and ε are means over polarisations. The film is free-standing and has that mean ε, and the sunlight is AM1.5G. The sphere is far smaller than the wavelength, and a value for a range is a mean over photon energy.", "r²SCAN puts the filled d bands of Au too high, so any transitions from them begin too low, in a true metal by some tenths of an eV.", "The lowest plasmon is taken as the first energy at which ε₁ rises through zero with an ε₂ under 2, or under 5 if that zero is sharp. The strongest peak of energy loss can lie far higher. Over 8 eV ε₁ often grazes zero, so the plasmon can be many eV wide, and another zero could have counted. Its energy hasn't been tested against measurement."], "caution": "The crystal's structure or ground state is in some doubt; see the notes after the results.", "structure": {"cell": {"a": 3.216, "c": 9.607}, "sites": [["Mg", "1a", 0, 0, 0], ["Au", "1d", 0.5, 0.5, 0.5], ["Au", "2h", 0.5, 0.5, 0.1818], ["Al", "2g", 0, 0, 0.335]], "relaxed_in": "r²SCAN", "starting_structure": "a calculated one from the Alexandria database"}, "values": {"unscreened_plasma_energy_of_free_electrons_eV": 8.22, "least_unscreened_plasma_energy_over_polarisations_eV": 7.54, "polarisation_of_plasmon_and_onset": "across c", "lowest_plasmon_eV": 15.98, "interband_onset_eV": null, "reflectance_percent": {"450 nm": 81, "550 nm": 82, "633 nm": 81, "650 nm": 81}, "permittivity_at_633_nm": {"ε1": -29, "ε2": 22}, "interband_ε2": {"0.5 eV": 43, "0.75 eV": 55, "1 eV": 56, "1.25 eV": 41, "1.5 eV": 30, "2 eV": 19, "3 eV": 6.1, "5 eV": 2.8}, "plasmonic_quality_−ε1/ε2_at_633_nm": 1.3, "colour_CIELAB": {"L*": 93, "a*": -1, "b*": 1, "C*": 1}, "sunlight_absorbed_by_an_opaque_piece_percent": 17, "daylight_through_a_10_nm_film_percent": 18, "width_of_hyperbolic_range_eV": 0.0, "absorption_of_a_small_sphere_in_water_um2_per_um3": {"400 to 700 nm": 8.0, "700 to 1350 nm": 1.9}, "mean_interband_ε2_from_800_to_2500_nm": 46}, "ground_state": {"method": "r²SCAN", "program": "dft", "energy_above_hull_meV_per_atom": 96, "magnetic_order": "none"}, "notes_on_the_results": {"notes": ["The free electrons' plasma energy is 8.22 eV (8.5 across c and 7.5 along c). The plasmon is given for light polarised across c, where the crystal conducts best. That polarisation's ε₁ first rises through zero at 6.45 eV, but with an ε₂ of 3.1 that is too damped to count as a plasmon. With such a loss a zero counts only if its width is under a fifth of its energy, and this one's width is 6.10 eV. The lowest zero that is sharp, or has little loss, is the plasmon at 15.98 eV.", "Up to 8 eV, the mean ε₂ of the transitions between bands has a local peak of 59 at 0.9 eV. For light polarised across c, the ε₂ of the transitions between bands is already over 1 at 0.3 eV, the lowest energy that is looked at, so no onset is given. A clear window, in which it stays under 1 just above the plasmon, is looked for only where the plasmon lies under 5 eV.", "At 633 nm, depending on the polarisation, it reflects 82% across c and 79% along c, a contrast of 3 points.", "Between 0.5 and 5 eV, a small sphere of it in water absorbs with its most prominent peak at 4.30 eV, where its cross-section for each volume is 170 μm² per μm³ and ε is −3.4 + 2.6i. The sphere's plasmon needs ε₁ near −3.5 and a small ε₂.", "From 6.34 eV to 6.45 eV, ε₁ is negative for one polarisation and positive for another. But to count as hyperbolic it has to be larger in size than ε₂ in both, and no such range is 0.05 eV wide. Within that stretch it comes nearest at 6.41 eV, where ε is −0.05 + 3.1i across c and 0.04 + 3.3i along c.", "The remaining notes are on the crystal's structure and ground state.", "Another structure of this formula, one built by analogy with a form of SrAu₃Al₂, in space group Pnma, lies 11 meV per atom below the crystal."]}, "run_times": {"this_property": ["r²SCAN single point with independent-particle optics (6 atoms, 588 k-points, 147-point k-mesh for the optics, 69 bands, k·p interpolation between the k-points): 31 s on 4 vCPUs (AMD EPYC)."]}}